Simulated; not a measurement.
{"formula": "Mg3(PO4)2", "space_group": "P-1", "property": "relaxed structure and formation energy", "method": {"name": "r²SCAN", "program": "dft", "known_error": "On oxides and halides in our tests, it missed measured formation enthalpies by 0.07 eV per atom and volumes by 1% on average. Its competing phases and elements may have used any of our builds. Put on one zero, their energies agreed within 0.13 meV per atom in nine of ten, but about one magnetic run in fifty ended in another state."}, "notes": ["A learned potential took the relaxation's first steps, and DFT finished it. No distortion of lower symmetry was looked for, except any that an order of spins or orbitals brings, so the crystal may be unstable against one.", "The hull is built from a list of measured and predicted phases of these elements, in the same method. Most of those were relaxed by a learned potential and then loosely by DFT, which in a few left the potential's cell as it was.", "A label such as Mg1 counts that element's sites, in the structure's order.", "The formation energy is relative to hcp Mg, black P (measured enthalpies usually start from red P or else from white P, which lies higher) and O₂ molecules.", "A real form can lie above another if it is made at high pressure or temperature. DFT can also misrank two forms, as r²SCAN puts rutile above anatase, and hcp Co above bcc.", "The gap in r²SCAN is typically 20 to 30% too narrow, by our tests."], "caution": "Some of these results are doubtful; see the notes after them.", "values": {"formation_energy_eV_per_atom": -2.84, "energy_above_hull_meV_per_atom": 15, "cohesive_energy_eV_per_atom": 5.5, "band_gap_eV": 5.92, "gap_is_direct": false, "least_direct_gap_eV": 5.94, "density_g_per_cm3": 3.09, "volume_Å3_per_atom": 10.86, "magnetic_order": "none", "dimensions_of_bonding": 3, "is_polar": false, "nearest_neighbours_Å": {"P–O": 1.52, "Mg–O": 1.95}, "neighbours": {"Mg1": "7 O (6 at 2.03 to 2.29 and 1 at 2.80 Å) [1 more O at 3.31 Å]", "Mg2": "6 O at 1.96 to 2.28 Å [MgO₆ octahedron, uneven bonds, angles 77 to 104°]", "Mg3": "6 O at 2.03 to 2.18 Å [MgO₆ octahedron, angles 67 to 117°]", "Mg4": "7 O (5 at 2.02 to 2.24 and 2 at 2.82 to 2.85 Å)", "Mg5": "7 O (4 at 1.97 to 2.07, 2 at 2.48 to 2.51 and 1 at 2.82 Å) [1 more O at 3.12 Å]", "Mg6": "5 O at 1.95 to 2.10 Å [distorted MgO₅ square pyramid]", "P1, P2, P3 and P4": "4 O at 1.52 to 1.57 Å", "O1, O2, O5, O6, O7, O8, O9, O10 and O14": "1 P at 1.52 to 1.55 Å and 2 Mg at 1.95 to 2.29 Å", "O3 and O4": "1 P at 1.53 to 1.55 Å and 3 Mg (2 at 2.01 to 2.18 and 1 at 2.80 to 2.82 Å)", "O11": "1 P at 1.54 Å and 3 Mg (1 at 2.12, 1 at 2.48 and 1 at 2.82 Å)", "O12": "1 P at 1.57 Å and 3 Mg (1 at 2.07, 1 at 2.10 and 1 at 2.28 Å)", "O13": "1 P at 1.57 Å and 3 Mg (1 at 2.04, 1 at 2.24 and 1 at 2.51 Å)", "O15 and O16": "1 P at 1.54 Å and 2 Mg at 1.97 to 2.03 Å"}, "shortest_distances_of_other_pairs_Å": {"Mg–P": 2.74, "Mg–Mg": 2.95}, "lowest_mixture_of_other_formulas": [{"formula": "Mg2P2O7", "space_group": "P2_1/c", "share_of_atoms": 0.846, "formation_energy_eV_per_atom": -2.772, "structure_is_from": "the Materials Project"}, {"formula": "MgO", "space_group": "Fm-3m", "share_of_atoms": 0.154, "formation_energy_eV_per_atom": -2.973, "structure_is_from": "the Materials Project"}], "energy_above_that_mixture_meV_per_atom": -37}, "measured": ["Measured on Mg3(PO4)2 (farringtonite, P21/c): density 2.76 g/cm³ (calculated X-ray density).", "Measured on Mg3(PO4)2 (farringtonite, P21/c): density 2.76 g/cm³.", "Measured on Mg3(PO4)2 (monoclinic, P21/c): density 2.74 g/cm³.", "Measured on Mg3(PO4)2 (P21/c): formation enthalpy -3780 kJ/mol (powder, 298 K, tabulated thermochemical value).", "Measured on Mg3(PO4)2 (P21/c): formation enthalpy -3780.7 kJ/mol (298 K).", "Measured on Mg3P2O8 (P21/c): volume 12.24 Å³/atom (296 K, diffraction).", "Measured on Mg3P2O8 (P21/c): volume 12.18 Å³/atom (diffraction)."], "structure": {"cell": {"a": 8.51, "b": 8.986, "c": 9.317, "alpha": 115.93, "beta": 91.43, "gamma": 114.43}, "sites": [["Mg", "2i", 0.0153, 0.392, 0.3219], ["Mg", "2i", 0.094, 0.0217, 0.7617], ["Mg", "2i", 0.0983, 0.6925, 0.1739], ["Mg", "2i", 0.4022, 0.3181, 0.3395], ["Mg", "2i", 0.4226, 0.2004, 0.6273], ["Mg", "2i", 0.4826, 0.2068, 0.9439], ["P", "2i", 0.1709, 0.3219, 0.5937], ["P", "2i", 0.23, 0.9338, 0.05], ["P", "2i", 0.2638, 0.4272, 0.0984], ["P", "2i", 0.3225, 0.8104, 0.5525], ["O", "2i", 0.0652, 0.2333, 0.4169], ["O", "2i", 0.0903, 0.4288, 0.7179], ["O", "2i", 0.0995, 0.443, 0.0523], ["O", "2i", 0.1207, 0.947, 0.1815], ["O", "2i", 0.1223, 0.8709, 0.8815], ["O", "2i", 0.1722, 0.6388, 0.5471], ["O", "2i", 0.1744, 0.169, 0.6271], ["O", "2i", 0.2542, 0.4049, 0.2534], ["O", "2i", 0.2705, 0.2612, 0.9568], ["O", "2i", 0.2877, 0.7908, 0.0435], ["O", "2i", 0.2958, 0.8192, 0.3933], ["O", "2i", 0.3428, 0.9979, 0.6989], ["O", "2i", 0.3685, 0.4408, 0.5966], ["O", "2i", 0.3952, 0.1274, 0.1108], ["O", "2i", 0.4346, 0.6093, 0.1428], ["O", "2i", 0.4992, 0.8019, 0.5702]], "relaxed_in": "r²SCAN", "before_relaxation": {"source": "a calculated one from the Materials Project", "space_group": "P-1", "cell": {"a": 8.612, "b": 9.093, "c": 9.419, "alpha": 115.93, "beta": 91.39, "gamma": 114.41}, "sites": [["Mg", "2i", 0.0157, 0.3915, 0.3222], ["Mg", "2i", 0.0935, 0.0226, 0.7626], ["Mg", "2i", 0.0986, 0.6928, 0.1743], ["Mg", "2i", 0.4032, 0.3187, 0.3391], ["Mg", "2i", 0.4221, 0.1982, 0.6259], ["Mg", "2i", 0.4828, 0.2069, 0.9439], ["P", "2i", 0.1713, 0.321, 0.593], ["P", "2i", 0.2297, 0.9335, 0.0495], ["P", "2i", 0.2641, 0.4284, 0.0989], ["P", "2i", 0.3217, 0.8104, 0.5526], ["O", "2i", 0.0663, 0.2322, 0.4163], ["O", "2i", 0.0905, 0.4271, 0.7168], ["O", "2i", 0.1003, 0.444, 0.0528], ["O", "2i", 0.1205, 0.9455, 0.1805], ["O", "2i", 0.1227, 0.871, 0.8813], ["O", "2i", 0.1715, 0.6398, 0.5472], ["O", "2i", 0.1756, 0.1693, 0.6269], ["O", "2i", 0.2536, 0.4043, 0.2527], ["O", "2i", 0.2718, 0.2637, 0.9571], ["O", "2i", 0.2882, 0.7917, 0.043], ["O", "2i", 0.2953, 0.8211, 0.3948], ["O", "2i", 0.3429, 0.9977, 0.6994], ["O", "2i", 0.368, 0.44, 0.5957], ["O", "2i", 0.3934, 0.1272, 0.1104], ["O", "2i", 0.4338, 0.6108, 0.1446], ["O", "2i", 0.4973, 0.8008, 0.5696]]}}, "notes_on_the_results": {"notes": ["Through its 5 to 7 O, each Mg shares edges with 2 to 4 Mg and 0 to 3 P, and corners with 1 to 6 Mg and 1 to 6 P. Through their 4 O, P1 and P4 each share edges with 2 Mg, and corners with 6 Mg. Through its 4 O, P2 shares edges with 2 Mg, and corners with 5 Mg. Through its 4 O, P3 shares an edge with 1 Mg, and corners with 7 Mg.", "The crystal lies 15 meV per atom above another structure of this formula, a measured one (COD 2017953) in space group P2_1/c. That structure has a formation energy of −2.855 eV per atom and 12.2 Å³ per atom, and is listed with 26 atoms in its primitive cell. On its own mesh of k-points, that structure's gap is 5.9 eV in r²SCAN.", "The relaxed crystal is itself among the listed phases, one from the Materials Project, and the Materials Project or the COD lists a sample in its space group.", "No moments survive from a start with parallel spins.", "The band gap is indirect, from the zone-boundary point k = (0, 0, 0.5) to Γ. The least direct gap lies at Γ. Here k is in the reciprocal axes of the conventional cell."]}, "run_times": {"relaxation_and_ground_state": ["The learned potential PET-MAD, first guess at the structure, which DFT may not use (52 atoms): 29 s on 4 vCPUs (AMD EPYC).", "r²SCAN single point (52 atoms, 3×3×3 k-mesh, spin-polarised): 49 s on 4 vCPUs (Intel Xeon 6975P-C).", "r²SCAN single point (52 atoms, 80 k-points): 3 s on one H100 GPU.", "r²SCAN relaxation (52 atoms, 3×3×3 k-mesh, 5 steps): 4 s on one H100 GPU.", "r²SCAN single point with band energies, 2 runs (52 atoms, 3×3×3 k-mesh): 24 s (bands at 37 k-points) and 63 s (bands at 106 k-points) on 16 vCPUs (AMD EPYC).", "Together these used 28 vCPU-minutes and 7 s of an H100."]}}